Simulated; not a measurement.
{"material": "amorphous Sc₀.₆Al₀.₄O₁.₅ on Si", "family": "amorphous insulators on silicon, germanium and other cubic channels", "design": {"channel": "Si", "host": "Sc", "guest": "Al", "share": 0.4, "nitrogen": 0}, "what": "one periodic stack of amorphous Sc₀.₆Al₀.₄O₁.₅ and Si(001), with two interfaces", "formula": "Al20Sc30O91Si88", "method": "A stack is periodic, with two abrupt interfaces on Si(001), and has no native oxide, interlayer, hydrogen or fixed charge. The insulator has just enough extra anions to take the electrons of the faces' cut bonds. The insulator was melted and quenched between the faces by the learned potential PET-MAD, with every mass set to 25 u, under restraints that keep the channel whole, its back bonds free of anions, the anions apart and the film unpolarised. Then r²SCAN relaxed it for up to about eight steps at one k-point, with the channel's inner planes held, and lined up the two sides by the potentials at their atoms. The insulator's edges are medians over 6 cells of the glass alone, which PET-MAD quenched and r²SCAN relaxed. They are from PBE0 with 1/ε∞ of exact exchange, in one snapshot of PET-MAD's zero-point and 300 K vibrations. The channel's edges are HSE06's at r²SCAN's lattice, with the valence edge raised as spin–orbit coupling raises r²SCAN's. The code is our DFT code, but for the channel's lattice and spin–orbit shift and the glass's ε∞, which are VASP's.", "check_against_measurements": {"summary": "This method failed its check, against internal photoemission from one group on 12 channels and photoemission from seven groups on silicon. Between channels, a change in the insulator's conduction edge over the channel's valence edge was 0.68 eV off (root mean square), where 0.5 was allowed and predicting no change gives 0.70. A change of insulator was 0.69 eV off for electrons, against 0.64, and 0.87 for holes, against 0.92. Without silica, both were about twice as far off as predicting no change. Against internal photoemission, the conduction edges of insulators other than silica lay 0.5 eV too low on silicon, on average, and 0.5 eV too high on germanium. Barriers for holes were 0.7 eV too high on average, and Al₂O₃'s and HfO₂'s on silicon 0.9 to 2.3 eV too high. Nine of the alloy channels weren't compared, SiGe among them. The channel's gap, which the barrier for electrons subtracts, is unchecked, as are the density, the permittivity and the bonds.", "properties": {}}, "caveats": ["The potential feels no long-range field, and it sets where the ions near the interface end up, and so the interface's dipole. Melting eight pairs again in r²SCAN moved their mean barriers by up to 0.7 eV, and the standard errors leave that out.", "A stack has a gap if r²SCAN gives it over 0.3 eV at its one k-point. The others are averaged in, and the mean is unsound if they are the majority.", "By our own rule, a cell is partly crystallised if its cations' strongest Bragg peak is over half a perfect crystal's. Glassy ones have 0.15 to 0.4 of it, and some lie between.", "The hybrid's gaps of these glasses can miss those of real films by about 2 eV either way. Silica's is 9.9 eV against a measured 8.9 (Afanas'ev and Stesmans, 2000)."], "against_photoemission": "This very pair wasn't compared. In the check's Sc₂O₃ on Si, the insulator's conduction edge over the channel's valence edge is 0.33 eV below one group's measured value, and the barrier for holes is 0.51 eV above what follows from that group's gap of the insulator. This design may miss by another amount.", "this_stack": {"electron_barrier_ev": 1.485, "hole_barrier_ev": 3.85, "r2scan_gap_at_one_k_point_ev": 1.169}, "mean_of_all_stacks": {"electron_barrier_ev": 1.591, "hole_barrier_ev": 3.744, "percent_with_a_gap": 100.0}, "partly_crystallised": false, "strongest_bragg_peak_of_the_cations": 0.162, "mean_atom_of_the_channel_faces": {"bonds_to_insulator_anions": 2.0, "bonds_to_insulator_cations": 0.062, "bonds_along_the_face": 0.0, "share_with_under_four_bonds": 0.062}, "largest_force_left_ev_angstrom": 0.121, "quench_ps": 13.8, "structure_from_learned_potential": {"lattice_angstrom": [[10.88, 0.0, 0.0], [0.0, 10.88, 0.0], [0.0, 0.0, 30.659]], "sites_fractional": [["Si", 0.0015, 0.9992, 0.4342], ["Si", 0.2166, 0.2029, 0.4502], ["Si", 0.0225, 0.5106, 0.4501], ["Si", 0.2213, 0.7276, 0.4415], ["Si", 0.5154, 0.0157, 0.451], ["Si", 0.7251, 0.2284, 0.4461], ["Si", 0.506, 0.5118, 0.4442], ["Si", 0.7254, 0.7085, 0.4475], ["Si", 0.1256, 0.3649, 0.4056], ["Si", 0.3703, 0.1142, 0.4037], ["Si", 0.1231, 0.8668, 0.3941], ["Si", 0.3679, 0.62, 0.3995], ["Si", 0.6187, 0.3707, 0.4011], ["Si", 0.8667, 0.1281, 0.3983], ["Si", 0.6233, 0.868, 0.406], ["Si", 0.8726, 0.6103, 0.4023], ["Si", 0.9983, 0.2517, 0.3564], ["Si", 0.2508, 0.997, 0.3544], ["Si", 0.9907, 0.7412, 0.3547], ["Si", 0.2463, 0.4913, 0.3565], ["Si", 0.4926, 0.2455, 0.357], ["Si", 0.7438, 0.9942, 0.3567], ["Si", 0.4969, 0.7502, 0.3572], ["Si", 0.7472, 0.4926, 0.3558], ["Si", 0.125, 0.125, 0.3105], ["Si", 0.375, 0.375, 0.3105], ["Si", 0.125, 0.625, 0.3105], ["Si", 0.375, 0.875, 0.3105], ["Si", 0.625, 0.125, 0.3105], ["Si", 0.875, 0.375, 0.3105], ["Si", 0.625, 0.625, 0.3105], ["Si", 0.875, 0.875, 0.3105], ["Si", 0.0, 0.0, 0.2661], ["Si", 0.25, 0.25, 0.2661], ["Si", 0.0, 0.5, 0.2661], ["Si", 0.25, 0.75, 0.2661], ["Si", 0.5, 0.0, 0.2661], ["Si", 0.75, 0.25, 0.2661], ["Si", 0.5, 0.5, 0.2661], ["Si", 0.75, 0.75, 0.2661], ["Si", 0.125, 0.375, 0.2218], ["Si", 0.375, 0.125, 0.2218], ["Si", 0.125, 0.875, 0.2218], ["Si", 0.375, 0.625, 0.2218], ["Si", 0.625, 0.375, 0.2218], ["Si", 0.875, 0.125, 0.2218], ["Si", 0.625, 0.875, 0.2218], ["Si", 0.875, 0.625, 0.2218], ["Si", 0.0, 0.25, 0.1774], ["Si", 0.25, 0.0, 0.1774], ["Si", 0.0, 0.75, 0.1774], ["Si", 0.25, 0.5, 0.1774], ["Si", 0.5, 0.25, 0.1774], ["Si", 0.75, 0.0, 0.1774], ["Si", 0.5, 0.75, 0.1774], ["Si", 0.75, 0.5, 0.1774], ["Si", 0.125, 0.125, 0.1331], ["Si", 0.375, 0.375, 0.1331], ["Si", 0.125, 0.625, 0.1331], ["Si", 0.375, 0.875, 0.1331], ["Si", 0.625, 0.125, 0.1331], ["Si", 0.875, 0.375, 0.1331], ["Si", 0.625, 0.625, 0.1331], ["Si", 0.875, 0.875, 0.1331], ["Si", 0.0027, 0.9962, 0.0883], ["Si", 0.2526, 0.252, 0.0867], ["Si", 0.0033, 0.4972, 0.0877], ["Si", 0.2511, 0.7505, 0.0862], ["Si", 0.5011, 0.999, 0.087], ["Si", 0.7465, 0.2575, 0.0889], ["Si", 0.4969, 0.4986, 0.0869], ["Si", 0.7546, 0.7514, 0.0888], ["Si", 0.1485, 0.3994, 0.0411], ["Si", 0.3818, 0.1298, 0.0413], ["Si", 0.1276, 0.8788, 0.0398], ["Si", 0.3704, 0.6189, 0.0411], ["Si", 0.6215, 0.3746, 0.0406], ["Si", 0.8779, 0.1328, 0.0483], ["Si", 0.6367, 0.8783, 0.0429], ["Si", 0.8818, 0.6284, 0.0443], ["Si", 0.045, 0.2319, 0.0169], ["Si", 0.2356, 0.0288, 0.9976], ["Si", 0.0248, 0.7297, 0.9956], ["Si", 0.2447, 0.5327, 0.9751], ["Si", 0.5287, 0.2245, 0.9924], ["Si", 0.7488, 0.0278, 0.0001], ["Si", 0.5239, 0.7314, 0.0025], ["Si", 0.7343, 0.523, 0.002], ["Sc", 0.5263, 0.3941, 0.8007], ["O", 0.3491, 0.674, 0.7609], ["O", 0.3723, 0.5563, 0.9456], ["O", 0.1376, 0.2727, 0.6674], ["Sc", 0.0554, 0.4583, 0.6621], ["Sc", 0.8958, 0.6828, 0.6061], ["O", 0.6151, 0.2486, 0.8273], ["O", 0.0137, 0.877, 0.6371], ["Al", 0.5452, 0.4005, 0.6994], ["O", 0.0097, 0.9373, 0.8798], ["Al", 0.1805, 0.1074, 0.6773], ["O", 0.1407, 0.6466, 0.9779], ["Sc", 0.5198, 0.6363, 0.9128], ["O", 0.8819, 0.207, 0.7668], ["O", 0.8061, 0.5683, 0.7333], ["O", 0.9444, 0.5946, 0.8653], ["O", 0.2829, 0.9373, 0.8567], ["O", 0.2979, 0.9763, 0.7658], ["O", 0.934, 0.9171, 0.4694], ["O", 0.3116, 0.4073, 0.5712], ["Al", 0.1117, 0.095, 0.5238], ["Sc", 0.7678, 0.5869, 0.8243], ["Al", 0.4406, 0.6881, 0.7129], ["Sc", 0.4945, 0.2302, 0.8793], ["O", 0.8306, 0.8144, 0.7083], ["O", 0.1444, 0.0889, 0.6212], ["O", 0.8315, 0.9953, 0.9582], ["O", 0.4567, 0.9914, 0.4991], ["O", 0.6747, 0.4422, 0.6543], ["O", 0.5811, 0.7651, 0.7229], ["O", 0.4282, 0.3815, 0.7456], ["O", 0.6945, 0.5944, 0.8859], ["O", 0.3377, 0.1644, 0.6936], ["O", 0.6019, 0.1967, 0.6613], ["O", 0.8176, 0.5164, 0.5786], ["Sc", 0.6915, 0.8735, 0.7571], ["O", 0.2937, 0.9858, 0.9521], ["O", 0.6598, 0.3349, 0.7398], ["Sc", 0.8491, 0.6102, 0.9184], ["O", 0.2472, 0.2079, 0.503], ["Sc", 0.3309, 0.8121, 0.5432], ["O", 0.1613, 0.2682, 0.7631], ["O", 0.5235, 0.0275, 0.8744], ["O", 0.8822, 0.4456, 0.8056], ["O", 0.7453, 0.9921, 0.8114], ["O", 0.4792, 0.8489, 0.5839], ["Al", 0.1315, 0.9773, 0.8433], ["O", 0.6281, 0.6262, 0.9815], ["O", 0.4078, 0.097, 0.6082], ["O", 0.5354, 0.5025, 0.5784], ["O", 0.0724, 0.6024, 0.7847], ["Sc", 0.4143, 0.0261, 0.815], ["O", 0.2302, 0.8342, 0.6038], ["O", 0.5343, 0.7896, 0.8768], ["O", 0.7803, 0.8605, 0.8816], ["O", 0.2738, 0.7977, 0.483], ["O", 0.095, 0.1302, 0.8231], ["Sc", 0.9372, 0.6912, 0.7387], ["O", 0.3534, 0.7259, 0.6666], ["O", 0.1159, 0.6283, 0.4602], ["O", 0.4738, 0.7866, 0.9562], ["O", 0.0091, 0.1944, 0.5548], ["Al", 0.6372, 0.0436, 0.6758], ["O", 0.3423, 0.1928, 0.836], ["O", 0.3141, 0.6382, 0.5588], ["O", 0.5171, 0.2553, 0.5408], ["Sc", 0.3994, 0.9065, 0.9089], ["O", 0.0971, 0.0978, 0.463], ["Sc", 0.1612, 0.5377, 0.5608], ["Al", 0.1591, 0.9194, 0.7425], ["Al", 0.0239, 0.5019, 0.827], ["O", 0.7367, 0.035, 0.7206], ["Al", 0.4403, 0.2073, 0.6472], ["O", 0.186, 0.4368, 0.9401], ["O", 0.233, 0.0026, 0.5469], ["O", 0.7338, 0.9744, 0.6363], ["Al", 0.1183, 0.9465, 0.5944], ["Sc", 0.7756, 0.2858, 0.6466], ["O", 0.6102, 0.6144, 0.4564], ["Sc", 0.8939, 0.8893, 0.8275], ["Sc", 0.3744, 0.5346, 0.6167], ["O", 0.621, 0.1238, 0.4595], ["O", 0.5209, 0.561, 0.6941], ["O", 0.7653, 0.2706, 0.4962], ["O", 0.9799, 0.6332, 0.6649], ["Sc", 0.1535, 0.7348, 0.6552], ["O", 0.9953, 0.4536, 0.4985], ["O", 0.1878, 0.564, 0.6262], ["Sc", 0.894, 0.9683, 0.6774], ["Sc", 0.6602, 0.874, 0.5854], ["Al", 0.0527, 0.2263, 0.6148], ["O", 0.0637, 0.054, 0.7214], ["O", 0.0126, 0.9693, 0.5497], ["Sc", 0.9364, 0.8025, 0.5194], ["Al", 0.6743, 0.529, 0.6042], ["Sc", 0.4637, 0.7023, 0.8171], ["O", 0.5468, 0.8707, 0.8035], ["O", 0.127, 0.763, 0.724], ["Al", 0.8973, 0.9006, 0.9204], ["O", 0.9044, 0.3653, 0.6847], ["O", 0.1247, 0.1338, 0.9884], ["Al", 0.0345, 0.1605, 0.7674], ["Al", 0.6688, 0.2001, 0.5382], ["O", 0.8327, 0.8356, 0.5726], ["O", 0.6943, 0.0426, 0.5508], ["Sc", 0.8616, 0.0569, 0.579], ["O", 0.0648, 0.907, 0.7941], ["O", 0.4859, 0.2579, 0.9437], ["O", 0.1525, 0.4046, 0.8417], ["O", 0.9412, 0.7651, 0.9506], ["Sc", 0.3805, 0.9019, 0.6366], ["O", 0.8197, 0.7519, 0.793], ["O", 0.4436, 0.3995, 0.8618], ["O", 0.1876, 0.5074, 0.7117], ["O", 0.7866, 0.7286, 0.4943], ["O", 0.5892, 0.5685, 0.8035], ["Sc", 0.2917, 0.4777, 0.8871], ["Al", 0.2004, 0.2585, 0.8206], ["O", 0.5124, 0.0888, 0.7608], ["Sc", 0.3849, 0.113, 0.5423], ["O", 0.497, 0.97, 0.6831], ["Al", 0.4509, 0.4074, 0.5412], ["Sc", 0.2728, 0.3432, 0.7154], ["O", 0.9135, 0.1419, 0.6373], ["Al", 0.3969, 0.0333, 0.7235], ["O", 0.4461, 0.4534, 0.4871], ["O", 0.0276, 0.6766, 0.5598], ["O", 0.3644, 0.6336, 0.8643], ["Sc", 0.8382, 0.3842, 0.745], ["Sc", 0.9009, 0.3711, 0.5473], ["Sc", 0.6912, 0.1559, 0.7764], ["Al", 0.1963, 0.6276, 0.7502], ["O", 0.8156, 0.4794, 0.9607], ["O", 0.0287, 0.3869, 0.5991], ["O", 0.6985, 0.684, 0.6247], ["O", 0.7691, 0.2586, 0.5803], ["O", 0.6378, 0.1209, 0.9861], ["O", 0.2489, 0.954, 0.6874], ["Al", 0.6344, 0.9096, 0.855], ["O", 0.4198, 0.366, 0.6582], ["Sc", 0.6925, 0.6447, 0.6903]]}, "structure_after_r2scan": {"lattice_angstrom": [[10.88, 0.0, 0.0], [0.0, 10.88, 0.0], [0.0, 0.0, 30.659]], "sites_fractional": [["Si", 0.0035, 0.004, 0.4328], ["Si", 0.2186, 0.2075, 0.4491], ["Si", 0.0292, 0.5176, 0.4506], ["Si", 0.2256, 0.7341, 0.44], ["Si", 0.5186, 0.024, 0.451], ["Si", 0.7279, 0.2345, 0.4443], ["Si", 0.5077, 0.5159, 0.4427], ["Si", 0.7229, 0.7147, 0.4481], ["Si", 0.127, 0.3695, 0.4055], ["Si", 0.3725, 0.118, 0.4035], ["Si", 0.1241, 0.8703, 0.3933], ["Si", 0.3701, 0.6243, 0.3987], ["Si", 0.6204, 0.3752, 0.4002], ["Si", 0.868, 0.1313, 0.3974], ["Si", 0.6236, 0.8728, 0.4065], ["Si", 0.8738, 0.6159, 0.4043], ["Si", 0.0005, 0.2543, 0.3558], ["Si", 0.2532, 0.9992, 0.354], ["Si", 0.9917, 0.7426, 0.3548], ["Si", 0.2482, 0.4942, 0.356], ["Si", 0.4949, 0.2477, 0.3563], ["Si", 0.7445, 0.9957, 0.3564], ["Si", 0.4993, 0.7533, 0.3567], ["Si", 0.751, 0.4965, 0.356], ["Si", 0.125, 0.125, 0.3105], ["Si", 0.375, 0.375, 0.3105], ["Si", 0.125, 0.625, 0.3105], ["Si", 0.375, 0.875, 0.3105], ["Si", 0.625, 0.125, 0.3105], ["Si", 0.875, 0.375, 0.3105], ["Si", 0.625, 0.625, 0.3105], ["Si", 0.875, 0.875, 0.3105], ["Si", 0.0, 0.0, 0.2661], ["Si", 0.25, 0.25, 0.2661], ["Si", 0.0, 0.5, 0.2661], ["Si", 0.25, 0.75, 0.2661], ["Si", 0.5, 0.0, 0.2661], ["Si", 0.75, 0.25, 0.2661], ["Si", 0.5, 0.5, 0.2661], ["Si", 0.75, 0.75, 0.2661], ["Si", 0.125, 0.375, 0.2218], ["Si", 0.375, 0.125, 0.2218], ["Si", 0.125, 0.875, 0.2218], ["Si", 0.375, 0.625, 0.2218], ["Si", 0.625, 0.375, 0.2218], ["Si", 0.875, 0.125, 0.2218], ["Si", 0.625, 0.875, 0.2218], ["Si", 0.875, 0.625, 0.2218], ["Si", 0.0, 0.25, 0.1774], ["Si", 0.25, 0.0, 0.1774], ["Si", 0.0, 0.75, 0.1774], ["Si", 0.25, 0.5, 0.1774], ["Si", 0.5, 0.25, 0.1774], ["Si", 0.75, 0.0, 0.1774], ["Si", 0.5, 0.75, 0.1774], ["Si", 0.75, 0.5, 0.1774], ["Si", 0.125, 0.125, 0.1331], ["Si", 0.375, 0.375, 0.1331], ["Si", 0.125, 0.625, 0.1331], ["Si", 0.375, 0.875, 0.1331], ["Si", 0.625, 0.125, 0.1331], ["Si", 0.875, 0.375, 0.1331], ["Si", 0.625, 0.625, 0.1331], ["Si", 0.875, 0.875, 0.1331], ["Si", 0.002, 0.9968, 0.0886], ["Si", 0.2533, 0.2508, 0.0869], ["Si", 0.0036, 0.4966, 0.0881], ["Si", 0.2504, 0.7498, 0.0863], ["Si", 0.5022, 0.9985, 0.0872], ["Si", 0.7462, 0.257, 0.0891], ["Si", 0.4954, 0.4987, 0.0866], ["Si", 0.7559, 0.7508, 0.0887], ["Si", 0.1468, 0.3965, 0.0413], ["Si", 0.3826, 0.1281, 0.0413], ["Si", 0.1257, 0.8785, 0.0404], ["Si", 0.3727, 0.6236, 0.04], ["Si", 0.62, 0.3731, 0.0408], ["Si", 0.8758, 0.1315, 0.0482], ["Si", 0.639, 0.8797, 0.0431], ["Si", 0.8827, 0.6274, 0.044], ["Si", 0.0469, 0.2259, 0.0185], ["Si", 0.2368, 0.0253, 0.9982], ["Si", 0.0261, 0.7313, 0.9955], ["Si", 0.2542, 0.5414, 0.977], ["Si", 0.529, 0.2225, 0.9926], ["Si", 0.749, 0.0273, 1.0], ["Si", 0.5278, 0.735, 0.0027], ["Si", 0.7337, 0.5211, 0.0028], ["Sc", 0.5256, 0.4038, 0.8008], ["O", 0.3495, 0.6833, 0.7595], ["O", 0.3798, 0.5644, 0.9448], ["O", 0.1373, 0.2823, 0.6657], ["Sc", 0.0521, 0.4662, 0.6597], ["Sc", 0.8894, 0.6844, 0.6024], ["O", 0.6137, 0.2569, 0.8258], ["O", 0.0141, 0.8892, 0.6368], ["Al", 0.5454, 0.4108, 0.6986], ["O", 0.0107, 0.9417, 0.8785], ["Al", 0.182, 0.1175, 0.6757], ["O", 0.1439, 0.6524, 0.9777], ["Sc", 0.5261, 0.6441, 0.9131], ["O", 0.8827, 0.2179, 0.7656], ["O", 0.8115, 0.581, 0.7309], ["O", 0.9515, 0.5963, 0.8665], ["O", 0.2843, 0.9416, 0.8548], ["O", 0.2977, 0.9852, 0.7645], ["O", 0.935, 0.9248, 0.4687], ["O", 0.3079, 0.4153, 0.5678], ["Al", 0.113, 0.1012, 0.5226], ["Sc", 0.7713, 0.5995, 0.8273], ["Al", 0.4423, 0.6969, 0.7117], ["Sc", 0.4956, 0.2364, 0.879], ["O", 0.8321, 0.8262, 0.7087], ["O", 0.1438, 0.0973, 0.62], ["O", 0.8322, 0.992, 0.9585], ["O", 0.4599, 0.9987, 0.4994], ["O", 0.6706, 0.4495, 0.652], ["O", 0.5807, 0.7803, 0.72], ["O", 0.4261, 0.3913, 0.7454], ["O", 0.7058, 0.6057, 0.8889], ["O", 0.3376, 0.1753, 0.6928], ["O", 0.6018, 0.2065, 0.6595], ["O", 0.8106, 0.5192, 0.5762], ["Sc", 0.6889, 0.8874, 0.7552], ["O", 0.2927, 0.9826, 0.952], ["O", 0.6591, 0.3453, 0.7389], ["Sc", 0.862, 0.6019, 0.9213], ["O", 0.2484, 0.2135, 0.5022], ["Sc", 0.3302, 0.8242, 0.541], ["O", 0.1617, 0.2784, 0.7622], ["O", 0.5219, 0.0348, 0.8734], ["O", 0.883, 0.4601, 0.8043], ["O", 0.741, 0.0048, 0.8091], ["O", 0.4778, 0.8589, 0.5826], ["Al", 0.1323, 0.9815, 0.8414], ["O", 0.6293, 0.6264, 0.9827], ["O", 0.4045, 0.1091, 0.6073], ["O", 0.5298, 0.5101, 0.5762], ["O", 0.0758, 0.6121, 0.7842], ["Sc", 0.4141, 0.0342, 0.8138], ["O", 0.2282, 0.8411, 0.6029], ["O", 0.5369, 0.7966, 0.8757], ["O", 0.7801, 0.8766, 0.8794], ["O", 0.2817, 0.8082, 0.4802], ["O", 0.0968, 0.1358, 0.8215], ["Sc", 0.9368, 0.7059, 0.7419], ["O", 0.3543, 0.7285, 0.6646], ["O", 0.1222, 0.6358, 0.4613], ["O", 0.4816, 0.7917, 0.9557], ["O", 0.0107, 0.2017, 0.5533], ["Al", 0.6364, 0.0527, 0.6729], ["O", 0.3432, 0.2002, 0.8352], ["O", 0.3079, 0.6487, 0.5556], ["O", 0.5186, 0.2616, 0.5392], ["Sc", 0.4, 0.9095, 0.9081], ["O", 0.0995, 0.1023, 0.4618], ["Sc", 0.156, 0.5478, 0.5546], ["Al", 0.1595, 0.9285, 0.7402], ["Al", 0.0273, 0.5095, 0.826], ["O", 0.7356, 0.0461, 0.7179], ["Al", 0.4397, 0.219, 0.6462], ["O", 0.1939, 0.4447, 0.9417], ["O", 0.2339, 0.0078, 0.5459], ["O", 0.7326, 0.9824, 0.6337], ["Al", 0.1175, 0.9545, 0.5937], ["Sc", 0.7752, 0.2967, 0.6436], ["O", 0.6116, 0.6161, 0.4579], ["Sc", 0.8915, 0.9078, 0.8263], ["Sc", 0.3653, 0.5451, 0.6118], ["O", 0.6239, 0.1335, 0.4626], ["O", 0.5311, 0.5708, 0.6984], ["O", 0.7719, 0.28, 0.4941], ["O", 0.9769, 0.6414, 0.6599], ["Sc", 0.1471, 0.7385, 0.6525], ["O", 0.0099, 0.4638, 0.5008], ["O", 0.1819, 0.5694, 0.622], ["Sc", 0.8938, 0.9788, 0.676], ["Sc", 0.6601, 0.8824, 0.5815], ["Al", 0.0509, 0.2331, 0.6134], ["O", 0.0649, 0.0644, 0.7199], ["O", 0.0135, 0.9767, 0.5488], ["Sc", 0.9336, 0.8118, 0.518], ["Al", 0.6681, 0.5363, 0.6022], ["Sc", 0.4634, 0.7108, 0.8168], ["O", 0.5475, 0.8779, 0.8026], ["O", 0.1254, 0.7721, 0.7219], ["Al", 0.8983, 0.9019, 0.9193], ["O", 0.9008, 0.3749, 0.6833], ["O", 0.1255, 0.1294, 0.989], ["Al", 0.0353, 0.1702, 0.766], ["Al", 0.6688, 0.2024, 0.5334], ["O", 0.8345, 0.845, 0.5725], ["O", 0.6963, 0.0461, 0.5477], ["Sc", 0.8605, 0.0644, 0.5777], ["O", 0.063, 0.9146, 0.7918], ["O", 0.4854, 0.2584, 0.9438], ["O", 0.1549, 0.4114, 0.8411], ["O", 0.9437, 0.7654, 0.9495], ["Sc", 0.3797, 0.9067, 0.6358], ["O", 0.8211, 0.7634, 0.7939], ["O", 0.445, 0.4063, 0.8619], ["O", 0.1851, 0.5194, 0.7091], ["O", 0.7769, 0.744, 0.4958], ["O", 0.5929, 0.5779, 0.8062], ["Sc", 0.2941, 0.4867, 0.8882], ["Al", 0.2015, 0.2656, 0.8196], ["O", 0.5129, 0.0955, 0.7593], ["Sc", 0.385, 0.121, 0.5414], ["O", 0.496, 0.9811, 0.6809], ["Al", 0.4494, 0.4118, 0.5387], ["Sc", 0.2725, 0.3549, 0.7138], ["O", 0.9127, 0.1504, 0.6362], ["Al", 0.3963, 0.0421, 0.7219], ["O", 0.4436, 0.4555, 0.4848], ["O", 0.0242, 0.6845, 0.5577], ["O", 0.3662, 0.6424, 0.8643], ["Sc", 0.8374, 0.3966, 0.7439], ["Sc", 0.8984, 0.3743, 0.545], ["Sc", 0.6904, 0.1682, 0.7742], ["Al", 0.1965, 0.6382, 0.7481], ["O", 0.8112, 0.4714, 0.9613], ["O", 0.0159, 0.3907, 0.599], ["O", 0.6948, 0.6907, 0.6224], ["O", 0.768, 0.2582, 0.5774], ["O", 0.6374, 0.1184, 0.9846], ["O", 0.2507, 0.9642, 0.6863], ["Al", 0.6331, 0.9192, 0.8539], ["O", 0.4185, 0.3781, 0.658], ["Sc", 0.696, 0.6585, 0.689]]}, "definitions": "The barrier for holes is the channel's valence edge less the insulator's, and that for electrons is the insulator's conduction edge less the channel's. By our own rule, the glass's valence edge passes over one filled level for every 20 anions, which in oxides usually puts it 0.2 to 0.7 eV under the highest, and with nitrogen can put it further. Its conduction edge passes over up to as many empty levels that are spread over fewer than ten atoms.", "run_times": ["r²SCAN and HSE06 on the channel's crystal in our DFT code (8 atoms): 26 s on 16 vCPUs (Intel Xeon).", "melt, quench and vibrations of the glass with PET-MAD, 6 runs (115 atoms): 2,468 to 2,528 s each on 4 vCPUs (AMD EPYC).", "r²SCAN relaxation of the glass in our DFT code, 6 runs (115 atoms): 87 to 407 s each on 16 vCPUs (AMD EPYC, Intel Xeon).", "levels of the glass in our DFT code, once with HSE06 and twice with dielectric-dependent PBE0, 6 runs (115 atoms): 326 to 812 s each on 16 vCPUs (AMD EPYC, Intel Xeon).", "melt and quench of the insulator on the channel with PET-MAD, 10 runs (229 atoms): 673 to 4,716 s each on 16 vCPUs (AMD EPYC, Intel Xeon).", "r²SCAN relaxation of the stack in our DFT code, 10 runs (229 atoms): 93 to 217 s each on 16 vCPUs (AMD EPYC)."]}